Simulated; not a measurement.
{"formula": "SrRuIrSi2", "space_group": "I-4m2", "property": "orbital make-up of the electronic states", "method": {"name": "r²SCAN, with Löwdin's projections of the states", "program": "our DFT code", "known_error": "In our tests on 61 crystals, our DFT code and VASP agreed within 0.05 eV on a centre and 1 point on a share nine times in ten, but another choice of orbitals often changes a share by 10 to 60% of itself, and typically moves a centre by 0.1 eV, or by 0.3 for an early metal's d and 0.7 for a metal's p."}, "notes": ["Our DFT code projects the states on free atoms' orbitals, made orthogonal by Löwdin's method, and our own script averages over energy, so counts and shares are approximate.", "A shell's centre is the mean energy of the middle 80% of its filled states, over all its element's atoms, and its marks are the means around their 10% and 90% points. Its count includes its share of the bonds, so a formally empty shell has one too.", "Energies are from the Fermi level, and states are counted down to −12 eV, or −17 for Si 3p. A shell may have gaps between its marks, so its centre is a mean and needn't be a level. Weight in a distant band can pull a mark far out, and the centre too.", "Densities of states are of both spins, and are converged to about 5%, except beside narrow peaks and in dips. Those at the Fermi level are averaged over about 0.1 eV, so beside a steep edge they take in its tail.", "The rest of the states lies in shells that aren't named, such as most elements' outer s, or in no orbital, as between the atoms. Most metals' empty p shells aren't projected on, so their neighbours' counts and shares take in part of that weight.", "The empty d shell of Sr is projected on for the shares, and not for the counts.", "The d shell of Sr is wide enough to take in part of the neighbours' states, so its weight at the Fermi level can be too high.", "These states are calculated without spin–orbit coupling, which would split Ir 5d."], "values": {"filled_shells": {"Ru 4d": {"electrons_per_atom": 7.7, "centre_eV": -2.48, "lower_mark_eV": -5.3, "upper_mark_eV": -0.9}, "Ir 5d": {"electrons_per_atom": 8.2, "centre_eV": -3.33, "lower_mark_eV": -5.6, "upper_mark_eV": -1.3}, "Si 3p": {"electrons_per_atom": 2.9, "centre_eV": -3.59, "lower_mark_eV": -5.8, "upper_mark_eV": -1.1}}, "states_at_the_fermi_level_per_eV_per_atom": 0.4, "mean_states_per_eV_per_atom_in_ranges_from_the_fermi_level": {"−1.5 to 0 eV": 0.57, "−0.3 to 0 eV": 0.51, "0 to 0.3 eV": 0.32, "0 to 1.5 eV": 0.31}, "shares_at_the_fermi_level_percent": {"Ru 4d": 29, "Si 3p": 25, "Sr 4d": 19, "Ir 5d": 14, "the rest": 14}, "states_at_the_fermi_level_per_eV_per_atom_of_its_element": {"Sr 4d": 0.38, "Ru 4d": 0.59, "Ir 5d": 0.27, "Si 3p": 0.25}}, "structure": {"cell": {"a": 4.184, "c": 10.329}, "sites": [["Sr", "2a", 0, 0, 0], ["Ru", "2c", 0, 0.5, 0.25], ["Ir", "2d", 0, 0.5, 0.75], ["Si", "4e", 0, 0, 0.3591]], "relaxed_in": "r²SCAN", "starting_structure": "a calculated one from the Alexandria database"}, "ground_state": {"method": "r²SCAN", "program": "our DFT code", "energy_above_hull_meV_per_atom": 0, "magnetic_order": "none"}, "notes_on_the_results": {"notes": ["Within 1.5 eV of the Fermi level the density of states, per eV and atom and averaged over about 0.1 eV, is highest (1.15) at −1.20 eV. Within 1.5 eV of the Fermi level it is lowest (0.25) at +0.60 eV."]}, "run_times": {"this_property": ["Our DFT code, r²SCAN single point with density of states, 2 runs (5 atoms, 9×9×9 k-mesh, 17×17×17 k-mesh for the density of states): 54 to 56 s each on 4 vCPUs (AMD EPYC).", "Of these, the runs added for the analysis of the shells (methods run: r²SCAN) used 3.6 vCPU-minutes.", "Of these, the runs added for the analysis of the Fermi level (methods run: r²SCAN) used 3.7 vCPU-minutes.", "A calculation may also rest on runs that weren't added for it."]}}